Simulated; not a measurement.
{"formula": "C16H34Cu2N8O2PtS4", "space_group": "P-1", "property": "refractive index and optical absorption", "method": {"name": "r²SCAN+rVV10 by independent particles, moved to HSE06's gap, without excitons, local fields, phonons or spin–orbit coupling", "program": "dft", "known_error": "We have no test on magnets, and in our tests on 54 other crystals with direct gaps over 1.2 eV, it missed the refractive index measured below the gap by 3% on average."}, "notes": ["In a magnet one shift for all transitions is crude, and those within an ion's own shell, which colour many such crystals, are missing. Local fields would lower the index and the absorption most for light polarised perpendicular to its chains. If p, d or f levels of Pt form a band edge, spin–orbit coupling mixes them, which can brighten a weak or forbidden transition, though not one that parity forbids, and can shrink the spread between polarisations.", "The onsets share the error of HSE06's gap. In our tests on nine magnetic oxides of copper, HSE06's gap was always wider than the measured one, by 1.4 eV on average.", "Coordinates of k are in the reciprocal axes of the conventional cell.", "The remaining notes are on the crystal's structure and ground state.", "r²SCAN binds monovalent Cu in oxides too weakly against divalent Cu and the metal, by about 0.1 eV for each Cu atom in our test against measurement. So it makes Cu₂O unstable against CuO and Cu, though the real one is stable.", "Without a U, the gap in r²SCAN+rVV10 of a compound with moments on an open d shell can be several times too narrow.", "r²SCAN+rVV10 can choose the wrong magnetic order, or give one to a crystal that really has none."], "caution": "The crystal's structure or ground state is in some doubt; see the notes after the results.", "values": {"refractive_index_at_long_wavelengths": 1.78, "electronic_permittivity": 3.18, "refractive_index_at_589_nm": 1.83, "refractive_index_at_589_nm_by_polarisation": {"at 35° from b": 1.68, "at 49° from c": 1.88, "at 26° from a": 1.9}, "birefringence_at_long_wavelengths": 0.195, "birefringence_at_589_nm": 0.22, "abbe_number": 24, "onset_of_direct_absorption_at_1_per_μm_eV": 3.67, "onset_above_band_gap_eV": 0.48, "onset_of_direct_absorption_at_10_per_μm_eV": 4.52, "direct_absorption_at_589_nm_per_μm": 0, "efficiency_of_an_ideal_solar_cell_0.5_μm_thick_by_direct_absorption_percent": 1.3}, "structure": {"cell": {"a": 8.502, "b": 8.776, "c": 9.904, "alpha": 72.89, "beta": 68.71, "gamma": 89.32}, "sites": [["N", "2i", 0.171, 0.7062, 0.6121], ["N", "2i", 0.3117, 0.7264, 0.1826], ["N", "2i", 0.3763, 0.6366, 0.7859], ["N", "2i", 0.4309, 0.1712, 0.5919], ["H", "2i", 0.0272, 0.5, 0.6364], ["H", "2i", 0.046, 0.5615, 0.8366], ["H", "2i", 0.0676, 0.3184, 0.4057], ["H", "2i", -0.0087, 0.7612, 0.802], ["H", "2i", 0.1084, 0.64, 0.45], ["H", "2i", 0.0822, 0.932, 0.5529], ["H", "2i", 0.2261, 0.4139, 0.9118], ["H", "2i", 0.1823, 0.7154, 0.9492], ["H", "2i", 0.3165, 0.4964, 1.0155], ["H", "2i", 0.2498, 0.8879, 0.4016], ["H", "2i", 0.2956, 0.94, 0.5432], ["H", "2i", 0.2806, 0.8594, 0.7691], ["H", "2i", 0.4451, 0.4086, 0.8772], ["H", "2i", 0.3629, 0.3518, 0.259], ["H", "2i", 0.3854, 0.5851, 0.3457], ["H", "2i", 0.4397, 0.1641, 0.3166], ["H", "2i", 0.4821, 0.26, 0.1193], ["Cu", "2i", 0.3983, 0.6007, 0.5857], ["Pt", "1a", 0, 0, 0], ["C", "2i", 0.0522, 0.6266, 0.5709], ["C", "2i", 0.0969, 0.6873, 0.7768], ["C", "2i", 0.2018, 0.8776, 0.5222], ["C", "2i", 0.2327, 0.7332, 0.8263], ["C", "2i", 0.2931, 0.1806, 0.6718], ["C", "2i", 0.3386, 0.4791, 0.905], ["C", "2i", 0.2891, 0.8541, 0.1178], ["C", "2i", 0.4669, 0.2794, 0.2275], ["O", "2i", 0.3943, 0.5063, 0.4341], ["S", "2i", 0.0958, 0.2064, 0.7691], ["S", "2i", 0.2607, 0.0351, 0.0222]], "relaxed_in": "r²SCAN+rVV10", "starting_structure": "a measured one from the Crystallography Open Database"}, "ground_state": {"method": "r²SCAN+rVV10", "program": "dft", "energy_above_hull_meV_per_atom": 211, "magnetic_order": "ferromagnetic", "kind_of_order_is_decided_in_this_method": false}, "notes_on_the_results": {"notes": ["Every transition is moved up by 1.41 eV, which makes the least direct gap 3.21 eV, as in HSE06. That is also its band gap, to within 0.02 eV.", "The transition across r²SCAN+rVV10's least direct gap, at the zone-boundary point k = (0, 0.5, 0.5), is forbidden or nearly so: its Kane energy 2|p|²/m is under 0.01 eV. The first transition at that point whose mean Kane energy is 1 eV or more lies 2.22 eV higher.", "Direct absorption that is under 1 per μm, but can still matter in a thick piece, begins at the least direct gap of 3.21 eV.", "Some polarisation reaches 1 per μm at 3.43 eV, and at 3.69 eV all of them do, a spread of 0.27 eV. The first polarisation lies at 56° from c and the last at 32° from a, 89° apart. In between, the strongest absorption falls back to 0.80 per μm, at 3.50 eV.", "Up to 10 eV, the mean ε₂, smoothed, has peaks of 3.2 at 5.4 eV, 2.3 at 6.7 eV, 2.7 at 7.2 eV and 2.3 at 9.0 eV.", "Sunlight (AM1.5G) offers 1.1 mA/cm² above the band gap of 3.19 eV, of which a film 500 nm thick on a mirror, with no reflection at its front, absorbs 0.5. With only the radiative loss of a perfect absorber with that gap, a film's efficiency would be 1.3%.", "The remaining notes are on the crystal's structure and ground state.", "The crystal's relaxation moved far from the starting structure.", "Its volume ends 8% smaller than in the measured structure from which it began. The calculation leaves out thermal and zero-point expansion.", "The magnetic order is undecided, since the lowest states are too close to rank with confidence.", "The gap depends on the order: in r²SCAN+rVV10 and on the same k-points, another state, with opposed spins and no net moment, has a gap that is 0.06 eV wider."]}, "run_times": {"this_property": ["HSE06 single point with band energies (67 atoms, 12 k-points, bands at 7 k-points, spin-polarised): 1.9 min on 32 vCPUs (AMD EPYC).", "r²SCAN+rVV10 single point with independent-particle optics, 2 runs (67 atoms, 96 k-points, spin-polarised): 3.4 min (1 k-point for the optics, 92 empty bands) and 87 min (165 empty bands) on 16 vCPUs (AMD EPYC).", "Together these used 25 vCPU-hours."]}}